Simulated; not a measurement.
{"formula": "HoVO4", "space_group": "I4_1/amd", "property": "relaxed structure and ground state", "method": {"name": "PBE+D3", "program": "our DFT code", "in_general": "The crystal is relaxed with density functional theory in our DFT code, a plane-wave PAW code, using PBE+D3, with spin. That is PBE, a GGA functional, with the D3(BJ) correction for dispersion forces. DFT starts from a learned potential's guess (PET-MAD or PET-OMat) where that lies near the starting structure, and from the starting structure too where the guess goes far. A few collinear magnetic orders are tried wherever a moment survives, and the relaxation keeps the starting symmetry unless such an order lowers it. All this is at 0 K, for perfectly ordered crystals, without zero-point energy, spin–orbit coupling or a Hubbard U.", "caveats": ["Holding 4f in the core can leave false steps in formation energy against La and Lu, which keep it in the valence. We haven't measured them in PBE+D3. A frozen 4f shell overstates the lanthanides' contraction. In our r²SCAN tests against measured cells, insulators' volumes were typically 2% too large with Pr or Nd and 1 to 2% too small with Dy to Tm, against 0.5% too large with Y, La or Lu.", "Our PAW files hold the 4f electrons of Ho in the core, as those of a trivalent ion, so its 4f moments and levels are left out unless a method treats that shell by name."]}, "notes": ["Ho is calculated as trivalent, with its 4f electrons held in the core, so their moment and levels are left out. Its PAW file is pslibrary's, regenerated by Quantum ESPRESSO 7.5's atomic code with an added f projector that was set by agreement with VASP.", "Holding 4f in the core can leave false steps in formation energy against La and Lu, which keep it in the valence. We haven't measured them in PBE+D3. A frozen 4f shell overstates the lanthanides' contraction. In our r²SCAN tests against measured cells, insulators' volumes were typically 2% too large with Pr or Nd and 1 to 2% too small with Dy to Tm, against 0.5% too large with Y, La or Lu."], "values": {"volume_Å3_per_atom": 13.2, "density_g_per_cm3": 5.87, "formation_energy_eV_per_atom": -3.065, "band_gap_eV": 2.92, "least_direct_gap_eV": 2.92, "magnetic_order_without_4f_moments": "none"}, "structure": {"origin_choice": 2, "cell": {"a": 7.111, "c": 6.265}, "sites": [["Ho", "4a", 0, 0.75, 0.125], ["V", "4b", 0, 0.25, 0.375], ["O", "16h", 0, 0.0646, 0.2002]], "relaxed_in": "PBE+D3", "starting_structure": "a measured one from the Crystallography Open Database", "before_relaxation": {"space_group": "I4_1/amd", "origin_choice": 2, "cell": {"a": 7.121, "c": 6.293}, "sites": [["Ho", "4a", 0, 0.75, 0.125], ["V", "4b", 0, 0.25, 0.375], ["O", "16h", 0, 0.064, 0.203]]}}, "measured": ["Measured at an unlisted temperature: a = 7.121 Å and c = 6.293 Å (Fuess and Kallel, Journal of Solid State Chemistry 5, 11, 1972; COD 1526061). The relaxed volume is 0.7% smaller. In the measured cell, the relaxed fractional coordinates put every atom within 0.02 Å of its measured place."], "notes_on_the_results": {"notes": ["Relaxed HoVO₄: space group I4_1/amd, 12 atoms in the primitive cell, 13.20 Å³ per atom, 5.87 g/cm³", "Neighbours: Ho has 8 O (4 at 2.29 and 4 at 2.43 Å) [distorted HoO₈ triangular dodecahedron]. V has 4 O at 1.71 Å [VO₄ tetrahedron, angles 101 to 114°]. O has 1 V at 1.71 Å and 2 Ho at 2.29 and 2.43 Å. The shortest Ho–V distance is 3.13 Å, Ho–Ho 3.89 Å and V–V 3.89 Å.", "Formation energy: −3.065 eV per atom, from hcp Ho (space group P6_3/mmc), bcc V (space group Im-3m) and O₂ molecules.", "Magnetism: no moments survive from a start with parallel spins. Ho's 4f moment is left out, since its 4f electrons are held in the core.", "Band gap (PBE+D3): 2.92 eV, direct, at Γ."]}, "run_times": {"this_calculation": ["Our DFT code, PBE+D3 single point, 2 runs (12 atoms): 4 s (256 k-points) and 7 s (4×4×4 k-mesh, spin-polarised) on 4 vCPUs (AMD EPYC).", "Our DFT code, PBE+D3 relaxation (12 atoms, 4×4×4 k-mesh, 8 steps): 23 s on 4 vCPUs (AMD EPYC).", "Our DFT code, PBE+D3 single point with band energies, 3 runs (12 atoms, 4×4×4 k-mesh): from 2 s (bands at 9 k-points) to 6 s (bands at 60 k-points) on 4 vCPUs (AMD EPYC), summing to 11 s.", "s-dftd3, D3 dispersion energies at several volumes (12 atoms): 2 s on 4 vCPUs (AMD EPYC).", "Together these used 3.1 vCPU-minutes."]}}